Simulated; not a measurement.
{"fragment": "EtCpH", "formula": "C7H10", "abbreviations": {"EtCpH": "1-ethylcyclopentadiene, C7H10"}, "face": "NiSi(010)", "about": "Part of a network of reactions for the thermal atomic layer deposition of NiSi on itself. The slab was cut from the crystal at rev-vdW-DF2's lattice (a = 5.156, b = 3.364, c = 5.600 Å), and is 6.7 Å thick, with its lowest 40% of atoms held and Ni and Si outermost. In rev-vdW-DF2 its surface energy is 16% above that of the lowest face that was tried, (111), at chemical potentials midway between those of the film's equilibria with its two neighbouring solids. In rev-vdW-DF2's tests of this slab with Cl, CO and an adatom, a finer k-mesh than the energies' moved an energy of adsorption by up to 0.01 eV (0.9%), a wider cell (where the site was the same) by 0.05 eV (3.9%), and more held layers by 0.03 eV (2.3%), where the percentages are of those energies' mean size. Large adsorbates in the wide cell also shift the top atoms sideways, by up to 0.5 Å, which those tests don't cover. ", "method": "Plane-wave PAW DFT. rev-vdW-DF2 made the structures and vibrations, from starts that learned potentials proposed, and r²SCAN+rVV10, optB88-vdW and RPBE are single points on those structures. optB88-vdW is close kin to rev-vdW-DF2, so their agreement shows little, and RPBE has no dispersion, so it binds large fragments too weakly. A star marks what is adsorbed. Each fragment is alone in its cell on a clean face, where a film that grows is crowded and rough. Energies are electronic, with no zero-point energy unless they say so. The slab is Ni40Si40, with its lowest 32 atoms held, in a cell of 1.16 nm² by 25 Å, with a dipole correction. Its k-mesh is 2×2 shifted for structures and 3×3 shifted for energies, which are extrapolated from a Gaussian smearing of 0.2 eV. Each energy had a search for lower electronic states. rev-vdW-DF2's also tested for a magnet, and the other methods have spin only where it found one. Free molecules and solids were relaxed in rev-vdW-DF2 too, in cells and meshes of their own, and each method has one cutoff for them and the slab. Atoms count as bonded within 1.22 times the sum of their covalent radii plus 0.1 Å, and hollows of different stacking aren't told apart. Wavenumbers are with the slab held still, so by the reduced mass the stretch of a bond to one of its atoms is too low, by up to about half where that atom is much the lighter.", "search": "The learned potential PET-MAD relaxed 112 starts, which were made by docking it at random sites. It then tried 96 changes to the lowest. Another learned potential relaxed 144 more starts. DFT relaxed 5 of the proposed structures.", "known_errors": ["Against 9 binding energies of H, O and small molecules on Ru, Rh and Ir, derived from measurements, the mean absolute error was 0.33 eV (29% of the mean size) in rev-vdW-DF2, 0.49 (43%) in r²SCAN+rVV10, 0.33 (29%) in optB88-vdW and 0.29 (25%) in RPBE. In rev-vdW-DF2, all of them were too strong. RPBE's error is mostly that of NH₃ and two alkanes, which it binds too weakly or not at all. In rev-vdW-DF2, 7 differences between them of over 0.2 eV (0.61 on average) were 25% off, and 100% had the right sign. So rev-vdW-DF2 missed our pass mark (0.2 eV and 25%, with differences under 50% off and 85% right in sign). Trends between faces are barely tested. No measured case had a halogen, a precursor or a large ligand, or was on Mo or a compound.", "A random 75 early fragments were searched again, about three times as hard and from another seed. In rev-vdW-DF2 that found a state over 0.1 eV lower (3% of a mean formation energy) in 6 of them, by at most 0.8 eV. The larger ones among them had had about 50 to 65 starts on PET-MAD, where later ones have 112."], "first_starts_that_became_something_else_on_PET-MAD": {"cyclo[C(CH2CH3)CH2CHCCH]* + H*": 1}, "adsorption_energy_eV": {"reaction": "EtCpH(g) → EtCpH*", "rev-vdW-DF2": -2.44, "r²SCAN+rVV10": -2.84, "optB88-vdW": -2.38, "RPBE": -0.87, "range": "1.97 eV, 92% of their mean size (0.46 eV without RPBE)", "signs": "agree"}, "formation_energy_eV": {"reaction": "7 CH4(g) → EtCpH* + 9 H2(g)", "rev-vdW-DF2": 4.67, "r²SCAN+rVV10": 5.18, "optB88-vdW": 4.7, "RPBE": 7.07, "range": "2.40 eV, 44% of their mean size (0.51 eV without RPBE)", "signs": "agree"}, "desorption": {"about": "Whole, by detailed balance with an ideal gas, assuming that every collision sticks with no barrier, on 15 sites a nm². It may react sooner. The adsorbate's atoms vibrate harmonically on a rigid slab, with imaginary modes and those under 50 cm⁻¹ raised to that, which understates the entropy of what is loosely bound.", "°C": [200, 300, 400], "rev-vdW-DF2_zero_point_change_on_adsorbing_eV": 0.04, "free_energy_of_adsorption_at_10_Pa_eV": {"rev-vdW-DF2": [-0.93, -0.63, -0.32], "r²SCAN+rVV10": [-1.34, -1.03, -0.73], "optB88-vdW": [-0.88, -0.57, -0.27], "RPBE": [0.63, 0.94, 1.24]}, "log10_rate_constant_per_s": {"rev-vdW-DF2": [-6.0, -1.6, 1.4], "r²SCAN+rVV10": [-10.3, -5.2, -1.6], "optB88-vdW": [-5.4, -1.1, 1.8], "RPBE": [10.6, 12.1, 13.2], "range": [20.9, 17.3, 14.8], "range_without_RPBE": [4.9, 4.1, 3.4]}}, "in_rev-vdW-DF2": {"bonded": "C to 1 Ni (×2); C to 1 Si (×2)", "bonds_to_the_slab_Å": {"C8–Ni(s)": [2.26], "C9–Ni(s)": [2.17], "C11–Si(s)": [1.94], "C13–Si(s)": [1.93]}, "own_bonds_Å": {"C1–C5": 1.53, "C5–C8": 1.5, "C8–C9": 1.4, "C9–C11": 1.52, "C11–C13": 1.55, "C8–C15": 1.52, "C13–C15": 1.53}, "bader_charge_e": -1.24, "bader_charges_e": {"C1": 0.02, "C5": 0.06, "C8": -0.08, "C9": -0.12, "C11": -0.6, "C13": -0.59, "C15": 0.03}, "work_function_eV": {"clean": 5.01, "with_it": 4.25}, "d_band_centre_of_the_bonded_atoms_when_clean_eV": -1.77, "largest_move_of_a_slab_atom_Å": 0.31, "wavenumbers_cm-1": "62 90 129 162 184 209 238 285 315 393 452 494 586 646 740 752 814 837 870 924 941 952 982 1005 1032 1044 1076 1114 1136 1172 1194 1215 1240 1278 1313 1356 1405 1413 1432 1441 1462 2839 2853 2876 2923 2956 2960 2989 2994 3014 3053", "poses_and_their_eV_above_it_on_the_structures_mesh": [["C to 1 Ni (×2); C to 1 Si (×2)", 0.0], ["C to 1 Ni (×2); C to 1 Si (×2)", 0.04], ["C to 1 Si (×2); C to 1 Ni", 0.16], ["C to 1 Si (×2); C to 1 Ni (×2)", 0.18]], "structure_Å": "C1 0.00 0.00 3.20; H2 -0.36 -0.19 2.17; H3 0.40 -0.95 3.59; H4 -0.87 0.28 3.81; C5 1.06 1.10 3.21; H6 1.39 1.26 4.26; H7 0.62 2.06 2.88; C8 2.30 0.81 2.41; C9 3.14 1.78 1.86; H10 2.94 2.85 1.96; C11 4.55 1.25 1.68; H12 5.16 1.56 2.55; C13 4.29 -0.28 1.72; H14 5.18 -0.88 1.95; C15 3.12 -0.43 2.70; H16 2.57 -1.38 2.58; H17 3.46 -0.38 3.75; Ni(s) 1.93 1.08 0.20; Si(s) 5.50 1.86 0.10; Si(s) 3.50 -0.64 -0.01"}, "run_times": ["a search for a fragment's poses with the learned potential PET-MAD (97 atoms): 1,050 s on 16 vCPUs (Intel Xeon).", "relaxations with a learned potential, and not DFT (97 atoms): 33 s on one shared H100.", "rev-vdW-DF2 relaxation of a slab, 6 runs (80 to 97 atoms): 40 to 188 s each on 16 vCPUs (AMD EPYC, Intel Xeon).", "rev-vdW-DF2 single point on a slab, with a search for lower electronic states, 3 runs (80 to 97 atoms): 38 to 545 s each on 16 vCPUs (AMD EPYC, Intel Xeon).", "r²SCAN+rVV10 single point on a slab, with a search for lower electronic states, 2 runs (80 to 97 atoms): 418 to 477 s each on 16 vCPUs (AMD EPYC, Intel Xeon).", "optB88-vdW single point on a slab, with a search for lower electronic states, 2 runs (80 to 97 atoms): 35 to 64 s each on 16 vCPUs (AMD EPYC).", "RPBE single point on a slab, with a search for lower electronic states, 2 runs (80 to 97 atoms): 28 to 90 s each on 16 vCPUs (AMD EPYC, Intel Xeon).", "rev-vdW-DF2 force constants of an adsorbate by finite differences in the DFT code, 3 runs (97 atoms): 529 to 1,091 s each on 16 vCPUs (AMD EPYC, Intel Xeon)."]}